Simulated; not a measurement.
{"formula": "Ga7AlO12", "space_group": "P-1", "property": "point defect", "of": {"defect": "Cr on Ga's site", "site": ["Ga", "2i", 0.0935, 0.0899, 0.7048]}, "method": {"name": "HSE06 supercell at one k-point, with the atoms held where r²SCAN left them after a search in PBEsol, and corrected for its size", "program": "VASP 6.6.1, with our DFT code for the band gap and the permittivities, and pydefect 0.10.1 for the correction", "known_error": "Twelve levels of V to Ni in five semiconductors, none an oxide or halide, lay 0.2 eV too near the valence band on average and up to 0.75."}, "notes": ["Only the nearest neighbours are listed, so longer bonds may be left out.", "The remaining notes are on the crystal's structure and ground state.", "The gap in r²SCAN is typically 20 to 30% too narrow, by our tests."], "caution": "Some of these results are doubtful; see the notes after them.", "values": {"host_band_gap_eV": 4.38, "stable_charges": [3, 2, 1, 0, -1], "transition_levels": [{"charges": "+3/+2", "above_valence_band_eV": 0.04, "below_conduction_band_eV": 4.33}, {"charges": "+2/+1", "above_valence_band_eV": 0.85, "below_conduction_band_eV": 3.53}, {"charges": "+1/0", "above_valence_band_eV": 2.64, "below_conduction_band_eV": 1.74}, {"charges": "0/-1", "above_valence_band_eV": 4.36, "below_conduction_band_eV": 0.02}]}, "structure": {"cell": {"a": 7.48, "b": 7.593, "c": 8.363, "alpha": 72.73, "beta": 75.3, "gamma": 67.4}, "sites": [["Ga", "2i", 0.0273, 0.291, 0.2881], ["Ga", "2i", 0.0935, 0.0899, 0.7048], ["Ga", "2i", 0.1635, 0.6586, 0.0444], ["Ga", "2i", 0.2259, 0.4576, 0.4614], ["Ga", "2i", 0.2768, 0.0415, 0.0368], ["Ga", "2i", 0.3427, 0.8434, 0.4545], ["Ga", "2i", 0.4102, 0.4113, 0.7969], ["Al", "2i", 0.4709, 0.21, 0.2102], ["O", "2i", 0.0376, 0.3103, 0.5267], ["O", "2i", 0.0516, 0.276, 0.0557], ["O", "2i", 0.1235, 0.8831, 0.618], ["O", "2i", 0.1249, 0.8677, 0.1315], ["O", "2i", 0.197, 0.4721, 0.6954], ["O", "2i", 0.2207, 0.4358, 0.2195], ["O", "2i", 0.2924, 0.0622, 0.2753], ["O", "2i", 0.3099, 0.0189, 0.8047], ["O", "2i", 0.3752, 0.6338, 0.3697], ["O", "2i", 0.3802, 0.6229, 0.878], ["O", "2i", 0.4496, 0.2231, 0.4359], ["O", "2i", 0.4619, 0.1936, 0.9779]], "relaxed_in": "r²SCAN", "starting_structure": "an ordered model of a disordered alloy, made by putting other elements into a structure from the Materials Project or the Crystallography Open Database and relaxing it with the learned potential PET-OMat"}, "ground_state": {"method": "r²SCAN", "program": "our DFT code", "energy_above_hull_meV_per_atom": 2, "magnetic_order": "none"}, "notes_on_the_results": {"notes": ["Charges from +3 to −1 were calculated, in a supercell of 120 atoms whose images lie 9.7 Å apart. There, at one mean-value k-point, away from Γ, VASP relaxed 31 defect structures with PBEsol, and then, with r²SCAN, the best at each charge that the defect held. A relaxation stops, often at its first step in the second functional, once it is predicted to gain under 4 meV more in the first or 8 meV in the second, and that gain is counted. One that runs out of steps may have up to 50 meV left. The size correction (after Kumagai and Oba) uses a static permittivity of 9.6 to 12.1 by axis. Of three sites it is on the one that is lowest at a charge of +3, by 0.03 and 1.26 eV in PBEsol. Its other charges were started only there, and on another site its levels may differ. Of the seven sites that Ga has, only three were calculated.", "VASP then ran HSE06 on five of the defect's structures and on the perfect cell, with the atoms held. Those are the states that were stable in r²SCAN or might become so, and the hybrid hasn't tested any other charge. The valence-band top is the perfect cell's highest level, moved by r²SCAN's step from its k-point to the true top, and the gap of 4.4 eV is HSE06's by our DFT code.", "As the Fermi level rises through the gap, the defect's charge goes from +3 to +2, then +1, then 0, then −1. (+3/+2) lies 0.04 eV above the valence-band top and 4.33 eV below the conduction-band bottom. (+2/+1) lies 0.85 eV above the valence-band top and 3.53 eV below the conduction-band bottom. (+1/0) lies 2.64 eV above the valence-band top and 1.74 eV below the conduction-band bottom. (0/−1) lies 4.36 eV above the valence-band top and 0.02 eV below the conduction-band bottom.", "Counting from the valence-band top, the study from r²SCAN's energies, in the same gap, has (+3/+2) at 0.58 eV; (+2/+1) at 1.36 eV; (+1/0) at 3.03 eV.", "At a charge of +3, it has 4 O at 1.66 Å, where Ga had 4 O at 1.83 to 1.87 Å. At a charge of +2, with one unpaired electron and 89% of the atoms' spin on one Cr, it has 4 O at 1.70 to 1.72 Å, where Ga had 4 O at 1.83 to 1.87 Å. At a charge of +1, with two unpaired electrons and 95% of the atoms' spin on one Cr, it has 4 O at 1.76 to 1.80 Å, where Ga had 4 O at 1.83 to 1.87 Å. At a charge of 0, with three unpaired electrons and 96% of the atoms' spin on one Cr, it has 4 O at 1.85 to 1.91 Å, where Ga had 4 O at 1.83 to 1.87 Å. At a charge of −1, with four unpaired electrons and 96% of the atoms' spin on one Cr, it has 4 O at 1.89 to 2.02 Å, where Ga had 4 O at 1.83 to 1.87 Å.", "At a charge of +3, HSE06 leaves a force of 1.1 eV/Å, net of any in the perfect cell, on an atom, so that state might gain up to some tenths of an eV by relaxing.", "At a charge of +1 and −1 at least one starting structure didn't settle, or rearranged the whole cell, and is left out. Where Cr has a partly filled d or f shell, its levels are less sure, since its structures and spins are r²SCAN's, and a hybrid too can misplace such a shell. That near the valence-band top, and at so high a charge, (+3/+2) may not lie in the gap at all, given the error of the correction for the cell's size.", "The level (0/−1) lies so near the conduction-band bottom that the charge −1 may not be stable. In the study in r²SCAN, the last hole at a charge of +3 is bound hardly more deeply, if at all, than one that traps itself in the perfect crystal, which gains 0.63 eV with its self-interaction avoided. So it may belong or pass to the host, and that charge may not be stable. HSE06 often makes so wide a gap too narrow, by a few tenths of an eV or, in the widest, by over 2 eV, so levels may lie further from one edge or both than is given, and one just inside the true gap may be missed."]}, "run_times": {"this_property": ["Our DFT code, r²SCAN single point (40 atoms, 3×3×3 k-mesh): 16 s on 4 vCPUs (AMD EPYC 9R45).", "Our DFT code, HSE06 single point with band energies (40 atoms, 18 k-points, bands at 1 k-point): 4.1 min on 16 vCPUs (AMD EPYC).", "Our DFT code, r²SCAN single point with band energies (40 atoms, 48 k-points, bands at 4 k-points): 19 s on 16 vCPUs (AMD EPYC).", "Our DFT code, r²SCAN DFPT Γ-point phonons, permittivity and Born charges with their ground state (40 atoms, 3×3×3 k-mesh, further k-points of its own for the field's response): 4.3 min on 16 vCPUs (AMD EPYC).", "pydefect, finite-size charge corrections, 29 runs: 2 to 4 s each on 4 vCPUs, summing to 81 s.", "Its runs, timed or not, include those on the perfect crystal, and the semilocal search for the defect's structures."]}}